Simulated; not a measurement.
{"material": "Fm-3m TiC(100) on P-62m TaN(11-20)", "family": "joints between two conductors", "design": {"substrate": "TaN", "film": "TiC", "fit": 1}, "method": "One abrupt interface between two stoichiometric slabs in vacuum, at 0 K, with the film strained to the substrate. Indices are on the axes of each space group's standard setting. Each crystal was relaxed beforehand in r²SCAN+rVV10 in VASP. The learned potential PET-MAD ranked its faces and endings, and with D3 chose the arrangement, and but for magnetic metals and some other magnets set the film's thinning and inner displacements and each slab's far face, which DFT holds as they are. r²SCAN+rVV10 in our DFT code (PAW, 480 eV, dipole correction) relaxed up to 6 Å on each side of the interface, and the same atoms of each slab alone, for up to three pairs of endings. The values are those of the pair with the highest work of separation less the cost of its two cuts, which is the potential's less what the bare slabs gain in DFT. That pair's bare substrate is then looked up in a table, made once beforehand, of the slabs that this library's calculations relaxed for the same cut of that face. The lowest in the same cell and on the same k-mesh is taken, unless one on another mesh, or in a smaller cell that tiles this one, is clearly lower. Any with more paired anions is passed over. The table's slab is run as it stands, in this cell and on this k-mesh, and here it's 0.43 J/m² lower than the search's own. So the work of separation, the substrate's bare levels and the contact potential are that slab's. The bare film is the search's own, and may not be its lowest.", "check_against_measurements": {"summary": "The works were compared with published values for 30 pairs. The 6 pairs of solid elements, whose values rest on estimated surface energies, were 0.27 J/m² off (root mean square), but the 24 of a metal on a carbide, nitride or boride, mostly measured as liquid drops and then raised by 28% (the median by which the solid metals' calculated surface energies exceed their liquids' measured surface tensions), were 1.3 J/m² too high on average, and their differences hardly beat predicting none (1.15 against 1.26 J/m²). The work functions of 41 faces, nearly all of elements, were 0.31 eV off, and 0.11 eV too low on average. Works between other compounds, and the distance, are unchecked. About a fifth of the library was added after this comparison: most of its magnets, ordered alloys and semimetals, every crystal of over 24 atoms, and those with Pr, Nd or a noble gas.", "properties": {"work of separation": {"bar": "missed, with an error in a change of 1.18 J/m², against a bar of 0.45 and 1.44 for predicting no change", "least_change_taken_as_resolved": "1.45 J/m²"}, "contact potential": {"bar": "missed, with an error in a change of 0.41 eV, against a bar of 0.30 and 0.82 for predicting no change", "least_change_taken_as_resolved": "0.45 eV"}}}, "warnings": ["Nothing tests how far the two crystals would react in time, or whether this interface could be grown. Other faces, endings or oxygen contents can give very different values."], "caution": "Some of these results are doubtful; see the notes after them.", "substrate": {"formula": "TaN", "space_group": "P-62m", "lattice_lengths_A": [5.193, 5.193, 2.905], "face": "(11-20)", "cells_in_the_ending": 1, "outer_planes_before_relaxing": "N₂, N at 0.5 Å, Ta₃ at 1.0 Å, N₂ at 2.6 Å", "on_the_relaxed_bare_face": "each element's outermost atom lies at a depth of 0.0 Å for N and 0.6 Å for Ta", "bare_work_function_eV": 5.08}, "film": {"formula": "TiC", "space_group": "Fm-3m", "lattice_lengths_A": [4.326, 4.326, 4.326], "face": "(100)", "cells_in_the_ending": 1, "outer_planes_before_relaxing": "TiC, TiC at 2.2 Å", "on_the_relaxed_bare_face": "each element's outermost atom lies at a depth of 0.0 Å for C and 0.1 Å for Ti", "note": "The lattice lengths are the unstrained crystal's, and the bare levels the strained film's.", "bare_work_function_eV": 4.65}, "fit": "8 cells of TiC(100) on 3 of TaN(11-20), with [010] along [0001], in 78.4 Å² and 186 atoms; the film is strained by +4.0% and +0.7% in the plane and −0.9% along its normal", "values": {"work_of_separation_J_per_m2": 1.07, "shortest_distance_across_A": 1.48, "contact_potential_eV": -0.43}, "standard_errors": {}, "definitions": {"work_of_separation_J_per_m2": "The energy to part the interface into two relaxed slabs, with the film still strained.", "shortest_distance_across_A": "The shortest distance between an atom of the substrate and one of the film.", "contact_potential_eV": "The film's work function less the substrate's, on the bare faces that join."}, "search": ["the learned potential PET-MAD, with D3's dispersion, relaxed 32 placings, and has a work of separation of 2.10 J/m² for this one, against its own bare slabs", "TaN ends, before relaxing and in one cell of its face, in N₂, N at 0.5 Å, Ta₃ at 1.0 Å, N₂ at 2.6 Å", "TiC ends, before relaxing and in one cell of its face, in TiC, TiC at 2.2 Å"], "other_endings": [], "bonding": "shortest distance across 1.48 Å (C–N, the film's atom first); contacts within 1.17 times their covalent radii and 0.7 Å of both atoms' shortest: C–N 5.1 per nm² at 1.48 Å, Ti–N 5.1 per nm² at 1.99–2.26 Å, C–Ta 3.8 per nm² at 2.47–2.77 Å, Ti–Ta 5.1 per nm² at 2.75–2.82 Å", "structure": {"cell_A": [[8.715, 0.0, 0.0], [0.0, 8.994, 0.0], [0.0, 0.0, 38.4]], "symbols": "Ta Ta Ta N N N Ta Ta Ta N N N Ta Ta Ta N N N Ta Ta Ta N N N Ta Ta Ta N N N Ta Ta Ta N N N Ta Ta Ta N N N Ta Ta Ta N N N Ta Ta Ta N N N Ta Ta Ta N N N Ta Ta Ta N N N Ta Ta Ta N N N Ta Ta Ta N N N Ta Ta Ta N N N Ta Ta Ta N N N Ti C Ti C Ti C Ti C Ti C Ti C Ti C Ti C Ti C Ti C Ti C Ti C Ti C Ti C Ti C Ti C Ti C Ti C Ti C Ti C Ti C Ti C Ti C Ti C Ti C Ti C Ti C Ti C Ti C Ti C Ti C Ti C Ti C Ti C Ti C Ti C Ti C Ti C Ti C Ti C Ti C Ti C Ti C Ti C Ti C Ti C Ti C Ti C", "substrate_atoms": 90, "positions_from_the_learned_potential_A": [[0.0, 0.01, 7.28], [1.45, 6.02, 7.62], [1.45, 3.0, 7.63], [0.0, 4.51, 7.53], [8.71, 7.41, 8.47], [0.0, 1.61, 8.47], [8.71, 4.5, 9.91], [1.46, 1.49, 10.07], [1.45, 7.51, 10.07], [0.0, 0.0, 10.63], [0.0, 2.79, 11.02], [0.0, 6.21, 11.02], [0.0, 0.0, 12.63], [1.45, 6.0, 12.63], [1.45, 3.0, 12.63], [0.0, 4.5, 13.19], [0.0, 7.23, 13.65], [0.0, 1.77, 13.65], [0.0, 4.49, 15.28], [1.46, 1.46, 15.23], [1.46, 7.53, 15.23], [8.71, 8.99, 15.9], [8.71, 2.66, 16.13], [8.71, 6.33, 16.13], [0.0, 8.99, 18.04], [1.45, 5.99, 17.71], [1.45, 2.99, 17.71], [8.71, 4.49, 17.78], [8.71, 7.09, 18.58], [8.71, 1.89, 18.58], [2.91, 0.01, 7.28], [4.36, 6.02, 7.62], [4.36, 3.0, 7.63], [2.91, 4.51, 7.53], [2.9, 7.41, 8.47], [2.91, 1.61, 8.47], [2.9, 4.5, 9.91], [4.36, 1.49, 10.07], [4.36, 7.51, 10.07], [2.91, 0.0, 10.63], [2.91, 2.79, 11.02], [2.91, 6.21, 11.02], [2.9, 0.0, 12.63], [4.36, 6.0, 12.63], [4.36, 3.0, 12.63], [2.9, 4.5, 13.19], [2.9, 7.23, 13.65], [2.9, 1.77, 13.65], [2.92, 4.49, 15.24], [4.36, 1.48, 15.24], [4.36, 7.51, 15.24], [2.91, 8.99, 15.86], [2.94, 2.71, 16.23], [2.94, 6.27, 16.23], [2.97, 8.99, 17.92], [4.35, 5.96, 17.82], [4.36, 3.03, 17.82], [2.79, 4.49, 18.31], [2.82, 7.14, 18.95], [2.82, 1.84, 18.95], [5.81, 0.01, 7.28], [7.26, 6.02, 7.62], [7.26, 3.0, 7.63], [5.81, 4.51, 7.53], [5.81, 7.41, 8.47], [5.81, 1.61, 8.47], [5.81, 4.5, 9.91], [7.26, 1.49, 10.07], [7.26, 7.51, 10.07], [5.81, 0.0, 10.63], [5.81, 2.79, 11.02], [5.81, 6.21, 11.02], [5.81, 0.0, 12.63], [7.26, 6.0, 12.63], [7.26, 3.0, 12.63], [5.81, 4.5, 13.19], [5.81, 7.23, 13.65], [5.81, 1.77, 13.65], [5.8, 4.49, 15.24], [7.25, 1.46, 15.23], [7.25, 7.53, 15.23], [5.8, 8.99, 15.87], [5.77, 2.71, 16.23], [5.77, 6.27, 16.23], [5.74, 8.99, 17.92], [7.26, 5.99, 17.71], [7.26, 2.99, 17.71], [5.92, 4.49, 18.3], [5.89, 7.14, 18.95], [5.89, 1.84, 18.95], [0.0, 4.49, 31.03], [0.0, 6.74, 31.12], [0.0, 6.74, 28.96], [0.0, 4.49, 28.98], [0.0, 4.49, 26.84], [0.0, 6.73, 26.84], [0.0, 6.74, 24.7], [0.0, 4.49, 24.7], [0.0, 4.49, 22.6], [0.0, 6.73, 22.57], [8.71, 6.65, 20.5], [0.0, 4.49, 20.47], [4.36, 4.49, 31.03], [4.36, 6.74, 31.12], [4.36, 6.74, 28.96], [4.36, 4.49, 28.98], [4.36, 4.49, 26.84], [4.36, 6.73, 26.84], [4.36, 6.75, 24.7], [4.36, 4.49, 24.7], [4.36, 4.49, 22.59], [4.36, 6.74, 22.56], [4.36, 6.76, 20.53], [4.36, 4.48, 20.44], [6.54, 2.24, 31.03], [6.54, 4.49, 31.12], [6.54, 4.49, 28.96], [6.54, 2.24, 28.98], [6.54, 2.24, 26.84], [6.54, 4.49, 26.84], [6.54, 4.49, 24.7], [6.54, 2.23, 24.68], [6.53, 2.25, 22.6], [6.53, 4.49, 22.55], [6.49, 4.49, 20.46], [6.52, 2.27, 20.2], [0.0, 8.98, 31.03], [0.0, 2.24, 31.12], [0.0, 2.24, 28.96], [0.0, 8.98, 28.98], [0.0, 8.98, 26.84], [0.0, 2.24, 26.84], [0.0, 2.23, 24.7], [0.0, 8.98, 24.7], [0.0, 8.98, 22.55], [0.0, 2.24, 22.57], [0.0, 2.33, 20.5], [0.0, 8.98, 20.44], [2.18, 2.24, 31.03], [2.18, 4.49, 31.12], [2.18, 4.49, 28.96], [2.18, 2.24, 28.98], [2.18, 2.24, 26.84], [2.18, 4.49, 26.84], [2.18, 4.49, 24.7], [2.18, 2.23, 24.68], [2.19, 2.25, 22.6], [2.19, 4.49, 22.55], [2.22, 4.49, 20.46], [2.2, 2.28, 20.2], [4.36, 8.98, 31.03], [4.36, 2.24, 31.12], [4.36, 2.24, 28.96], [4.36, 8.98, 28.98], [4.36, 8.98, 26.84], [4.36, 2.24, 26.84], [4.36, 2.23, 24.7], [4.36, 8.98, 24.68], [4.36, 8.98, 22.55], [4.36, 2.23, 22.56], [4.36, 2.21, 20.53], [4.36, 8.98, 20.33], [6.54, 6.73, 31.03], [6.54, 8.98, 31.12], [6.54, 8.98, 28.96], [6.54, 6.73, 28.98], [6.54, 6.74, 26.84], [6.54, 8.98, 26.84], [6.54, 8.98, 24.7], [6.54, 6.74, 24.68], [6.53, 6.73, 22.59], [6.54, 8.98, 22.54], [6.57, 8.99, 20.55], [6.51, 6.7, 20.2], [2.18, 6.73, 31.03], [2.18, 8.98, 31.12], [2.18, 8.98, 28.96], [2.18, 6.73, 28.98], [2.18, 6.74, 26.84], [2.18, 8.98, 26.84], [2.18, 8.98, 24.7], [2.18, 6.74, 24.68], [2.19, 6.73, 22.59], [2.17, 8.98, 22.54], [2.14, 8.99, 20.55], [2.2, 6.7, 20.2]], "relaxed_positions_A": [[0.0, 0.01, 7.28], [1.45, 6.02, 7.62], [1.45, 3.0, 7.63], [0.0, 4.51, 7.53], [8.71, 7.41, 8.47], [0.0, 1.61, 8.47], [8.71, 4.5, 9.91], [1.46, 1.49, 10.07], [1.45, 7.51, 10.07], [0.0, 0.0, 10.63], [0.0, 2.79, 11.02], [0.0, 6.21, 11.02], [0.0, 0.0, 12.63], [1.45, 6.0, 12.63], [1.45, 3.0, 12.63], [0.0, 4.5, 13.19], [0.0, 7.23, 13.65], [0.0, 1.77, 13.65], [0.0, 4.5, 15.23], [1.46, 1.47, 15.22], [1.46, 7.52, 15.22], [8.72, 8.99, 15.86], [8.72, 2.69, 16.14], [8.72, 6.3, 16.14], [0.0, 8.99, 17.98], [1.43, 5.98, 17.74], [1.43, 3.01, 17.74], [8.71, 4.5, 17.99], [8.72, 7.1, 18.61], [8.72, 1.89, 18.61], [2.91, 0.01, 7.28], [4.36, 6.02, 7.62], [4.36, 3.0, 7.63], [2.91, 4.51, 7.53], [2.9, 7.41, 8.47], [2.91, 1.61, 8.47], [2.9, 4.5, 9.91], [4.36, 1.49, 10.07], [4.36, 7.51, 10.07], [2.91, 0.0, 10.63], [2.91, 2.79, 11.02], [2.91, 6.21, 11.02], [2.9, 0.0, 12.63], [4.36, 6.0, 12.63], [4.36, 3.0, 12.63], [2.9, 4.5, 13.19], [2.9, 7.23, 13.65], [2.9, 1.77, 13.65], [2.91, 4.5, 15.23], [4.36, 1.49, 15.25], [4.36, 7.5, 15.25], [2.91, 8.99, 15.85], [2.93, 2.72, 16.24], [2.93, 6.27, 16.24], [2.96, 8.99, 17.93], [4.36, 5.94, 17.85], [4.36, 3.05, 17.85], [2.8, 4.5, 18.34], [2.83, 7.15, 18.95], [2.83, 1.84, 18.95], [5.81, 0.01, 7.28], [7.26, 6.02, 7.62], [7.26, 3.0, 7.63], [5.81, 4.51, 7.53], [5.81, 7.41, 8.47], [5.81, 1.61, 8.47], [5.81, 4.5, 9.91], [7.26, 1.49, 10.07], [7.26, 7.51, 10.07], [5.81, 0.0, 10.63], [5.81, 2.79, 11.02], [5.81, 6.21, 11.02], [5.81, 0.0, 12.63], [7.26, 6.0, 12.63], [7.26, 3.0, 12.63], [5.81, 4.5, 13.19], [5.81, 7.23, 13.65], [5.81, 1.77, 13.65], [5.8, 4.5, 15.23], [7.26, 1.47, 15.22], [7.26, 7.52, 15.22], [5.8, 8.99, 15.85], [5.78, 2.72, 16.24], [5.78, 6.27, 16.24], [5.76, 8.99, 17.93], [7.28, 5.98, 17.74], [7.28, 3.01, 17.74], [5.92, 4.5, 18.34], [5.89, 7.15, 18.95], [5.89, 1.84, 18.95], [0.0, 4.49, 31.07], [0.0, 6.74, 31.16], [-0.0, 6.74, 29.01], [-0.0, 4.49, 29.02], [-0.0, 4.49, 26.88], [0.0, 6.74, 26.88], [0.0, 6.75, 24.76], [0.0, 4.49, 24.76], [0.0, 4.49, 22.65], [0.0, 6.74, 22.62], [8.72, 6.65, 20.54], [0.0, 4.49, 20.57], [4.36, 4.49, 31.07], [4.36, 6.74, 31.16], [4.36, 6.74, 29.01], [4.36, 4.49, 29.02], [4.36, 4.49, 26.88], [4.36, 6.74, 26.88], [4.36, 6.75, 24.75], [4.36, 4.49, 24.74], [4.36, 4.49, 22.63], [4.36, 6.74, 22.6], [4.36, 6.8, 20.54], [4.36, 4.49, 20.46], [6.54, 2.24, 31.07], [6.54, 4.49, 31.16], [6.54, 4.49, 29.01], [6.54, 2.24, 29.02], [6.54, 2.25, 26.88], [6.54, 4.49, 26.88], [6.53, 4.49, 24.75], [6.53, 2.24, 24.72], [6.53, 2.25, 22.64], [6.52, 4.49, 22.6], [6.49, 4.49, 20.52], [6.52, 2.28, 20.22], [0.0, 8.99, 31.07], [0.0, 2.24, 31.16], [-0.0, 2.25, 29.01], [-0.0, 8.99, 29.02], [-0.0, 8.99, 26.88], [0.0, 2.24, 26.88], [0.0, 2.24, 24.76], [0.0, 8.99, 24.74], [0.0, 8.99, 22.61], [0.0, 2.25, 22.62], [0.0, 2.34, 20.54], [0.0, 8.99, 20.45], [2.18, 2.24, 31.07], [2.18, 4.49, 31.16], [2.18, 4.49, 29.01], [2.18, 2.24, 29.02], [2.18, 2.25, 26.88], [2.18, 4.49, 26.88], [2.18, 4.49, 24.75], [2.18, 2.24, 24.72], [2.19, 2.25, 22.64], [2.2, 4.49, 22.6], [2.22, 4.49, 20.52], [2.2, 2.28, 20.22], [4.36, 8.99, 31.07], [4.36, 2.24, 31.16], [4.36, 2.25, 29.01], [4.36, 8.99, 29.02], [4.36, 8.99, 26.88], [4.36, 2.24, 26.88], [4.36, 2.23, 24.75], [4.36, 8.99, 24.71], [4.36, 8.99, 22.6], [4.36, 2.24, 22.6], [4.36, 2.19, 20.54], [4.36, 8.99, 20.32], [6.54, 6.74, 31.07], [6.54, 8.99, 31.16], [6.54, 8.99, 29.01], [6.54, 6.74, 29.02], [6.54, 6.74, 26.88], [6.54, 8.99, 26.88], [6.54, 8.99, 24.75], [6.53, 6.75, 24.72], [6.53, 6.74, 22.64], [6.55, 8.99, 22.58], [6.61, 8.99, 20.55], [6.52, 6.7, 20.22], [2.18, 6.74, 31.07], [2.18, 8.99, 31.16], [2.18, 8.99, 29.01], [2.18, 6.74, 29.02], [2.18, 6.74, 26.88], [2.18, 8.99, 26.88], [2.18, 8.99, 24.75], [2.18, 6.75, 24.72], [2.19, 6.74, 22.64], [2.17, 8.99, 22.58], [2.11, 8.99, 20.55], [2.2, 6.7, 20.22]], "largest_force_eV_per_A": 0.043}, "notes_on_the_results": {"warnings": ["Alone, the slab of TaN has rearranged, moving an atom of Ta by 1.5 Å. Its bare levels are that slab's, and the work is measured against it.", "The method joins the film to the table's slab again only where under 0.5 J/m² of work is left, so this joined cell is the search's own, and may not be the lowest. A lower one would have a higher work, and could have another line-up and dipole.", "The comparison with measurements had each search's own bare slabs and joined cell, so it doesn't test a work that is found this way."]}, "run_times": ["structure search with the learned potential PET-MAD and D3 (186 atoms): 246 s on 16 vCPUs (AMD EPYC).", "r²SCAN+rVV10 relaxation of a slab in our DFT code, 3 runs (90 to 186 atoms): 24 to 498 s each on 16 vCPUs (AMD EPYC).", "r²SCAN+rVV10 single point of a slab in our DFT code, 3 runs (90 to 186 atoms): 44 to 495 s each on 16 vCPUs (AMD EPYC).", "r²SCAN+rVV10 single point of the table's slab in our DFT code (90 atoms): 218 s on 16 vCPUs (Intel Xeon)."]}